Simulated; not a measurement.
{"formula": "BaSrS2", "space_group": "R-3m", "property": "quasiparticle band gap", "method": {"name": "G₀W₀ from r²SCAN, without phonons or spin–orbit coupling, but for the values that name the coupling", "program": "dft", "known_error": "In our tests on 44 semiconductors without heavy atoms, none an oxide, G₀W₀ from r²SCAN missed the measured band gap by 0.15 eV on average, and was more often too wide."}, "notes": ["For the gap with spin–orbit coupling, each band edge is moved as the coupling moves it in r²SCAN.", "Excitons absorb light below this gap: by some tens of meV in a covalent semiconductor, by up to several tenths of an eV in an oxide, and by 1 to 4 eV where molecular ions or separate groups, such as NO₂⁻ or VO₄³⁻, hold them.", "The DFT code gives the quasiparticle levels, and our own scripts extrapolate them in plane waves and k-points and interpolate them onto a denser mesh of k-points.", "Coordinates of k are in the reciprocal axes of the conventional cell."], "values": {"band_gap_eV": 3.99, "gap_type": "indirect", "valence_top_at": "Γ", "conduction_bottom_at": "zone-boundary point k = (0, 0.5, 1)", "least_direct_gap_eV": 4.32, "least_direct_gap_at": "zone-boundary point k = (0, 0.5, 1)", "numerical_error_eV": 0.07, "quasiparticle_weight_at_valence_top": 0.77, "quasiparticle_weight_at_conduction_bottom": 0.82, "gap_between_the_same_states_in_r²SCAN_eV": 2.64, "gap_between_the_same_states_with_bare_exchange_eV": 9.2, "band_gap_with_spin_orbit_eV": 3.96, "least_direct_gap_with_spin_orbit_eV": 4.27}, "structure": {"cell": {"a": 4.382, "c": 21.543}, "sites": [["Ba", "3a", 0, 0, 0], ["Sr", "3b", 0, 0, 0.5], ["S", "6c", 0, 0, 0.2453]], "relaxed_in": "r²SCAN+rVV10", "starting_structure": "a calculated one from the Alexandria database"}, "ground_state": {"method": "r²SCAN+rVV10", "program": "dft", "energy_above_hull_meV_per_atom": 13, "band_gap_eV": 2.59, "magnetic_order": "none"}, "notes_on_the_results": {"notes": ["G₀W₀ starts from r²SCAN without rVV10, whose gap on this structure is 2.64 eV.", "On 49 k-points, with the screening and the empty bands cut off at 100 eV, G₀W₀'s gap is an unconverged 3.74 eV. Extrapolating the mesh, from 32 and 49 points, changes that by +0.03 eV. Extrapolating the basis, by runs with harder PAW files and cutoffs of up to 400 eV on a coarser mesh, and by a remainder that is fitted to higher cutoffs in small cells, changes it by +0.23 eV. The numerical error is about ±0.07 eV, mostly from the basis."]}, "run_times": {"this_property": ["G₀W₀@r²SCAN quasiparticle energies with their ground state, 5 runs (4 atoms): from 6 s (4 k-points, 287 bands, 100 eV screening cutoff) to 19 s (4 k-points, 1,153 bands, 260 eV screening cutoff) on 4 vCPUs (Intel Xeon), summing to 61 s.", "G₀W₀@r²SCAN quasiparticle energies with their ground state (4 atoms, 4 k-points, 2,185 bands, 400 eV screening cutoff): 27 s on 16 vCPUs (Intel Xeon).", "r²SCAN+rVV10 single point with band energies (4 atoms, 108 k-points, bands at 11 k-points): 5 s on 4 vCPUs (Intel Xeon).", "r²SCAN single point, 2 runs (4 atoms): 6 s (108 k-points) and 8 s (392 k-points) on 4 vCPUs (AMD EPYC).", "r²SCAN single point with band energies, 2 runs (4 atoms, 108 k-points): 6 s (bands at 8 k-points) and 8 s (bands at 68 k-points) on 4 vCPUs (AMD EPYC).", "r²SCAN+SOC single point with band energies (4 atoms, 108 k-points, with a search for the band edges over many further k-points): 5 s on 16 vCPUs (AMD EPYC).", "Together these used 15 vCPU-minutes."]}}